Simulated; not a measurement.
{"formula": "C14H11Br2N", "space_group": "P2_1", "property": "relaxed structure and formation energy", "method": {"name": "r²SCAN+rVV10", "program": "dft", "known_error": "On molecular and organic crystals with hydrogen in our tests, none with a Hubbard U, it put 14 formation energies 0.1 eV per atom below their measured enthalpies, and made volumes 5% too small, on average. Its competing phases and elements may have used any of our builds. Put on one zero, their energies agreed within 0.13 meV per atom in nine of ten, but about one magnetic run in fifty ended in another state."}, "notes": ["The hull is built from a list of measured and predicted phases of these elements, in the same method. Most of those were relaxed by a learned potential and then loosely by DFT, which in a few left the potential's cell as it was.", "The formation energy leaves out zero-point energy, which matters with so much hydrogen.", "The cohesive energy is relative to free atoms, and not to free molecules.", "An organic compound can lie far above the hull and still keep, since its bonds change only over high barriers.", "The groups are judged by their atoms' distances, and leave out bonds to metals.", "A label such as C1 counts that element's sites, in the structure's order.", "The formation energy is relative to graphite, H₂ molecules, N₂ molecules and solid Br₂.", "Our list of phases has no other structure of this formula, so none was compared.", "In a crystal of molecules, the gap in r²SCAN+rVV10 was typically 35 to 45% narrower than by G₀W₀ in our tests."], "values": {"formation_energy_eV_per_atom": -0.015, "energy_above_hull_meV_per_atom": 201, "cohesive_energy_eV_per_atom": 5.06, "band_gap_eV": 2.86, "gap_is_direct": false, "least_direct_gap_eV": 2.88, "density_g_per_cm3": 1.98, "volume_Å3_per_atom": 10.57, "magnetic_order": "none", "covalent_groups_of_non_metals_per_formula_unit": {"C14H11Br2N": 1}, "dimensions_of_bonding": 0, "is_polar": true, "nearest_neighbours_Å": {"C–H": 1.08, "C–C": 1.38, "C–N": 1.38, "C–Br": 1.9}, "neighbours": {"C1 and C6": "3 C at 1.40 to 1.44 Å", "C2, C5, C7, C9, C11 and C13": "1 H at 1.08 Å and 2 C at 1.38 to 1.40 Å (C–C–C 117 to 120°)", "C3 and C12": "2 C at 1.38 to 1.40 Å (123° apart) and 1 Br at 1.90 to 1.91 Å", "C4 and C8": "1 N at 1.38 Å and 2 C at 1.39 to 1.42 Å", "C10": "3 H at 1.09 Å and 1 C at 1.52 Å", "C14": "2 H at 1.09 Å (107° apart), 1 N at 1.45 Å and 1 C at 1.52 Å (N–C–C 114°)", "H1, H2, H3, H4, H5, H6, H7, H8, H9, H10 and H11": "1 C at 1.08 to 1.09 Å", "N": "3 C (2 at 1.38 and 1 at 1.45 Å)", "Br1 and Br2": "1 C at 1.90 to 1.91 Å"}, "lowest_mixture_of_other_formulas": [{"formula": "C", "share_of_atoms": 0.446}, {"formula": "CH4", "space_group": "I-43m", "share_of_atoms": 0.268, "formation_energy_eV_per_atom": -0.258, "structure_is_from": "the Materials Project"}, {"formula": "NH4Br", "space_group": "P-43m", "share_of_atoms": 0.214, "formation_energy_eV_per_atom": -0.6, "structure_is_from": "the Materials Project"}, {"formula": "HBr", "space_group": "Cmc2_1", "share_of_atoms": 0.071, "formation_energy_eV_per_atom": -0.264, "structure_is_from": "the Materials Project"}], "energy_above_that_mixture_meV_per_atom": 201}, "structure": {"cell": {"a": 4.049, "b": 10.912, "c": 13.451, "beta": 95.21}, "sites": [["C", "2a", -0.0024, 0, 0.2672], ["C", "2a", 0.0396, 0.7743, 0.583], ["C", "2a", 0.0581, 0.346, 0.8574], ["C", "2a", 0.0716, 0.6843, 0.6565], ["C", "2a", 0.0753, 0.8824, 0.2361], ["C", "2a", 0.0842, 0.0684, 0.3571], ["C", "2a", 0.1412, 0.2457, 0.5067], ["C", "2a", 0.2086, 0.5774, 0.7964], ["C", "2a", 0.2651, 0.4211, 0.9198], ["C", "2a", 0.2607, 0.89, 0.8356], ["C", "2a", 0.27, 0.0415, 0.4469], ["C", "2a", 0.2902, 0.1306, 0.5203], ["C", "2a", 0.3434, 0.5383, 0.8899], ["C", "2a", 0.4518, 0.7895, 0.7874], ["H", "2a", 0.0679, 0.9283, 0.7826], ["H", "2a", 0.1534, 0.8637, 0.5943], ["H", "2a", 0.147, 0.8559, 0.9008], ["H", "2a", 0.164, 0.3121, 0.5668], ["H", "2a", 0.2373, 0.8223, 0.2824], ["H", "2a", 0.3679, 0.3866, 0.9914], ["H", "2a", 0.3928, 0.9538, 0.4591], ["H", "2a", 0.3541, 0.2516, 0.1597], ["H", "2a", 0.4272, 0.9654, 0.8591], ["H", "2a", 0.4256, 0.3267, 0.2751], ["H", "2a", 0.507, 0.5956, 0.9382], ["N", "2a", 0.2464, 0.6881, 0.7492], ["Br", "2a", 0.0517, 0.6891, 0.0927], ["Br", "2a", 0.4765, 0.5957, 0.3535]], "relaxed_in": "r²SCAN+rVV10", "before_relaxation": {"source": "a measured one from the Crystallography Open Database", "space_group": "P2_1", "cell": {"a": 4.259, "b": 10.93, "c": 13.724, "beta": 95.73}, "sites": [["C", "2a", 0.0011, 0, 0.2664], ["C", "2a", 0.035, 0.7693, 0.5817], ["C", "2a", 0.0553, 0.3483, 0.8559], ["C", "2a", 0.0709, 0.6818, 0.6561], ["C", "2a", 0.0782, 0.8831, 0.2345], ["C", "2a", 0.085, 0.0676, 0.3554], ["C", "2a", 0.148, 0.2415, 0.5031], ["C", "2a", 0.2034, 0.5756, 0.794], ["C", "2a", 0.2565, 0.4216, 0.9166], ["C", "2a", 0.2715, 0.8846, 0.8325], ["C", "2a", 0.2751, 0.0415, 0.4415], ["C", "2a", 0.2963, 0.1286, 0.514], ["C", "2a", 0.3324, 0.5371, 0.8852], ["C", "2a", 0.4439, 0.786, 0.7827], ["H", "2a", 0.1197, 0.9227, 0.7857], ["H", "2a", 0.1336, 0.8451, 0.5897], ["H", "2a", 0.1651, 0.8491, 0.8841], ["H", "2a", 0.173, 0.2985, 0.5536], ["H", "2a", 0.2134, 0.8317, 0.273], ["H", "2a", 0.3396, 0.3932, 0.9777], ["H", "2a", 0.3837, 0.9678, 0.4496], ["H", "2a", 0.3884, 0.2542, 0.1712], ["H", "2a", 0.4197, 0.9447, 0.8595], ["H", "2a", 0.4589, 0.3221, 0.2714], ["H", "2a", 0.467, 0.5877, 0.9246], ["N", "2a", 0.2445, 0.685, 0.7458], ["Br", "2a", 0.0487, 0.6921, 0.0941], ["Br", "2a", 0.462, 0.5951, 0.3644]]}}, "measured": ["Measured at 294 K: a = 4.259 Å, b = 10.930 Å, c = 13.724 Å and β = 95.73° (Acta Crystallographica E, 2005; COD 2206599). The relaxed volume is 6.9% smaller. In the measured cell, the relaxed fractional coordinates put every atom but H within 0.17 Å of its measured place, and every H within 0.26 Å. A measured place of H is often rough, above all where it was found with X-rays, which hardly see H and put it too near the atom that it is bonded to."], "notes_on_the_results": {"notes": ["DFT reaches this structure both by itself and after a learned potential has taken the relaxation's first steps. No distortion of lower symmetry was looked for, except any that an order of spins or orbitals brings, so the crystal may be unstable against one.", "Its volume ends 7% smaller than in the measured structure from which it began. The calculation leaves out thermal and zero-point expansion.", "The strongest bonds, judged by their lengths, form separate C₁₄H₁₁NBr₂ groups, and the shortest contact between those is H–H at 2.27 Å. Between atoms other than H it is C–C at 3.39 Å.", "No moments survive from a start with parallel spins.", "The band gap is indirect, from a point near k = (0.5, 0.39, 0) to the zone-boundary point k = (0.5, 0, 0). At their nearest, the two edges' k-points lie 0.23 Å⁻¹ apart. The least direct gap lies at the zone-boundary point k = (0.5, 0, 0). Here k is in the reciprocal axes of the conventional cell."]}, "run_times": {"relaxation_and_ground_state": ["The learned potential PET-MAD, first guess at the structure, which DFT may not use (56 atoms): 37 s on 4 vCPUs (AMD EPYC).", "r²SCAN+rVV10 single point, 2 runs (56 atoms, 20 k-points, spin-polarised): 21 to 36 s each on 16 vCPUs (Intel Xeon).", "r²SCAN+rVV10 relaxation, 4 runs (56 atoms): from 14 s (20 k-points, 2 steps) to 46 s (72 k-points, 2 steps) on 16 vCPUs (Intel Xeon), summing to 2.2 min.", "r²SCAN+rVV10 single point with band energies, 3 runs (56 atoms, 20 k-points): from 20 s (bands at 38 k-points) to 45 s (bands at 65 k-points) on 16 vCPUs (Intel Xeon), summing to 95 s.", "Together these used 78 vCPU-minutes."]}}